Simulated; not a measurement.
{"material": "amorphous Mg₂Ta₂O₇ on 4H-SiC", "family": "amorphous insulators on GaN and silicon carbide", "design": {"channel": "4H-SiC", "host": "Ta", "guest": "Mg", "share": 0.5, "nitrogen": 0}, "what": "one periodic stack of amorphous Mg₂Ta₂O₇ and 4H-SiC(0001), with two interfaces", "formula": "Mg18Ta18C120H24O75Si120", "method": "Quenched from the melt with the learned potential PET-MAD, and partly relaxed in r²SCAN with the channel's inner planes held. The barriers use this stack's line-up, HSE06 edges for the channel, and dielectric-dependent PBE0 edges for the vibrating glass. The channel is two mirrored halves, whose backs are capped with hydrogen and face each other across a gap.", "check_against_measurements": {"summary": "Barriers for holes were compared with 18 photoemission values from three groups, mostly of simple oxides on GaN. A change of insulator within one group's values was 0.63 eV off, against 1.03 eV for predicting no change, but among the metal oxides alone it was hardly better than predicting no change. Barriers for electrons failed the same check (1.6 eV off, no better than no change), and oxynitrides, the interface's own dipole and the other properties are unchecked.", "properties": {"barrier for holes": {"bar": "missed, with an error in a change of 0.63 eV, where 0.5 was allowed and predicting no change gives 1.03", "least_change_taken_as_resolved": "0.65 eV"}}, "failed": {"barrier for electrons": "an error in a change of 1.63 eV, against a bar of 0.50 and 1.60 for predicting no change"}}, "known_limit": "Against 12 measured cases on GaN and SiC, ten of this method's conduction edges were within about 0.8 eV, as often high as low. MgO's was about 3 eV too low, and that of an oxide of Al and Ti 1.5 eV too high. So a change in the barrier for electrons between insulators was no better than predicting none.", "caveats": ["By our own rule, a cell is partly crystallised if its cations' strongest Bragg peak is over half a perfect crystal's. Glassy ones have 0.15 to 0.4 of it, and some lie between.", "The hybrid's gaps of these glasses can miss those of real films by about 2 eV either way. Silica's is 9.9 eV against a measured 8.9 (Afanas'ev and Stesmans, 2000), and MgO's barriers on GaN are 2.3 eV for holes and 0.1 for electrons, against a measured 1.2 and 2.8 (Supardan and colleagues, 2019)."], "quench_ps": 13.8, "partly_crystallised": false, "strongest_bragg_peak_of_the_cations": 0.278, "barriers_ev": {"electrons": 0.648, "holes": 2.507}, "r2scan_gap_at_one_k_point_ev": 2.538, "largest_force_left_ev_angstrom": 0.085, "structure_from_learned_potential": {"lattice_angstrom": [[9.228, 5.328, 0.0], [-9.228, 5.328, 0.0], [0.0, 0.0, 43.265]], "sites_fractional": [["Si", 0.997, 0.4989, 0.6325], ["Si", 0.1624, 0.8321, 0.6346], ["Si", 0.9975, 0.9997, 0.6339], ["Si", 0.1651, 0.3339, 0.6336], ["Si", 0.3311, 0.67, 0.6336], ["Si", 0.3335, 0.1685, 0.6325], ["Si", 0.498, 0.5036, 0.6366], ["Si", 0.6661, 0.8384, 0.6332], ["Si", 0.4978, 0.0032, 0.6328], ["Si", 0.6658, 0.3353, 0.6335], ["Si", 0.834, 0.6695, 0.635], ["Si", 0.8305, 0.1674, 0.6324], ["C", 0.163, 0.6661, 0.6187], ["C", 0.3307, 0.9998, 0.619], ["C", 0.1658, 0.1672, 0.6194], ["C", 0.333, 0.5021, 0.6199], ["C", 0.499, 0.8366, 0.6191], ["C", 0.5005, 0.3382, 0.6198], ["C", 0.6651, 0.6688, 0.6208], ["C", 0.8324, 0.0022, 0.6184], ["C", 0.6645, 0.1687, 0.6185], ["C", 0.8314, 0.5014, 0.6194], ["C", 0.9984, 0.8343, 0.619], ["C", 0.998, 0.3331, 0.6185], ["Si", 0.1657, 0.6664, 0.5753], ["Si", 0.3325, 0.9996, 0.5753], ["Si", 0.1664, 0.1665, 0.5755], ["Si", 0.3337, 0.5003, 0.5758], ["Si", 0.4998, 0.8339, 0.5753], ["Si", 0.5003, 0.3349, 0.5756], ["Si", 0.6661, 0.6668, 0.5761], ["Si", 0.8332, 0.0002, 0.5751], ["Si", 0.6662, 0.167, 0.575], ["Si", 0.833, 0.5005, 0.5754], ["Si", 0.9997, 0.8334, 0.5756], ["Si", 0.9998, 0.3333, 0.575], ["C", 0.1667, 0.5, 0.5608], ["C", 0.3333, 0.8333, 0.5608], ["C", 0.1667, 1.0, 0.5608], ["C", 0.3333, 0.3333, 0.5608], ["C", 0.5, 0.6667, 0.5608], ["C", 0.5, 0.1667, 0.5608], ["C", 0.6667, 0.5, 0.5608], ["C", 0.8333, 0.8333, 0.5608], ["C", 0.6667, 1.0, 0.5608], ["C", 0.8333, 0.3333, 0.5608], ["C", 0.0, 0.6667, 0.5608], ["C", 0.0, 0.1667, 0.5608], ["Si", 0.1667, 0.5, 0.517], ["Si", 0.3333, 0.8333, 0.517], ["Si", 0.1667, 1.0, 0.517], ["Si", 0.3333, 0.3333, 0.517], ["Si", 0.5, 0.6667, 0.517], ["Si", 0.5, 0.1667, 0.517], ["Si", 0.6667, 0.5, 0.517], ["Si", 0.8333, 0.8333, 0.517], ["Si", 0.6667, 1.0, 0.517], ["Si", 0.8333, 0.3333, 0.517], ["Si", 0.0, 0.6667, 0.517], ["Si", 0.0, 0.1667, 0.517], ["C", 0.1667, 0.6667, 0.5024], ["C", 0.3333, 0.0, 0.5024], ["C", 0.1667, 0.1667, 0.5024], ["C", 0.3333, 0.5, 0.5024], ["C", 0.5, 0.8333, 0.5024], ["C", 0.5, 0.3333, 0.5024], ["C", 0.6667, 0.6667, 0.5024], ["C", 0.8333, 0.0, 0.5024], ["C", 0.6667, 0.1667, 0.5024], ["C", 0.8333, 0.5, 0.5024], ["C", 0.0, 0.8333, 0.5024], ["C", 0.0, 0.3333, 0.5024], ["Si", 0.1667, 0.6667, 0.4588], ["Si", 0.3333, 0.0, 0.4588], ["Si", 0.1667, 0.1667, 0.4588], ["Si", 0.3333, 0.5, 0.4588], ["Si", 0.5, 0.8333, 0.4588], ["Si", 0.5, 0.3333, 0.4588], ["Si", 0.6667, 0.6667, 0.4588], ["Si", 0.8333, 0.0, 0.4588], ["Si", 0.6667, 0.1667, 0.4588], ["Si", 0.8333, 0.5, 0.4588], ["Si", 0.0, 0.8333, 0.4588], ["Si", 0.0, 0.3333, 0.4588], ["C", 1.0, 0.5, 0.4444], ["C", 0.1667, 0.8333, 0.4444], ["C", 0.0, 0.0, 0.4444], ["C", 0.1667, 0.3333, 0.4444], ["C", 0.3333, 0.6667, 0.4444], ["C", 0.3333, 0.1667, 0.4444], ["C", 0.5, 0.5, 0.4444], ["C", 0.6667, 0.8333, 0.4444], ["C", 0.5, 1.0, 0.4444], ["C", 0.6667, 0.3333, 0.4444], ["C", 0.8333, 0.6667, 0.4444], ["C", 0.8333, 0.1667, 0.4444], ["Si", 1.0, 0.5, 0.4006], ["Si", 0.1667, 0.8333, 0.4006], ["Si", 0.0, 0.0, 0.4006], ["Si", 0.1667, 0.3333, 0.4006], ["Si", 0.3333, 0.6667, 0.4006], ["Si", 0.3333, 0.1667, 0.4006], ["Si", 0.5, 0.5, 0.4006], ["Si", 0.6667, 0.8333, 0.4006], ["Si", 0.5, 1.0, 0.4006], ["Si", 0.6667, 0.3333, 0.4006], ["Si", 0.8333, 0.6667, 0.4006], ["Si", 0.8333, 0.1667, 0.4006], ["C", 0.1667, 0.6667, 0.386], ["C", 0.3333, 0.0, 0.386], ["C", 0.1667, 0.1667, 0.386], ["C", 0.3333, 0.5, 0.386], ["C", 0.5, 0.8333, 0.386], ["C", 0.5, 0.3333, 0.386], ["C", 0.6667, 0.6667, 0.386], ["C", 0.8333, 0.0, 0.386], ["C", 0.6667, 0.1667, 0.386], ["C", 0.8333, 0.5, 0.386], ["C", 0.0, 0.8333, 0.386], ["C", 0.0, 0.3333, 0.386], ["H", 0.1667, 0.6667, 0.3613], ["H", 0.3333, 0.0, 0.3613], ["H", 0.1667, 0.1667, 0.3613], ["H", 0.3333, 0.5, 0.3613], ["H", 0.5, 0.8333, 0.3613], ["H", 0.5, 0.3333, 0.3613], ["H", 0.6667, 0.6667, 0.3613], ["H", 0.8333, 0.0, 0.3613], ["H", 0.6667, 0.1667, 0.3613], ["H", 0.8333, 0.5, 0.3613], ["H", 0.0, 0.8333, 0.3613], ["H", 0.0, 0.3333, 0.3613], ["Si", 0.001, 0.5037, 0.0001], ["Si", 0.1704, 0.8374, 0.0008], ["Si", 0.0001, 0.0006, 0.0005], ["Si", 0.1697, 0.3375, 0.9992], ["Si", 0.3401, 0.6714, 0.9972], ["Si", 0.3333, 0.1649, 0.0014], ["Si", 0.5019, 0.4994, 1.0], ["Si", 0.6676, 0.8343, 0.0001], ["Si", 0.501, 0.0011, 0.998], ["Si", 0.6707, 0.3343, 0.0003], ["Si", 0.8339, 0.6689, 0.0007], ["Si", 0.8346, 0.1708, 0.0004], ["C", 0.171, 0.6694, 0.013], ["C", 0.3354, 0.0012, 0.0153], ["C", 0.1667, 0.1683, 0.014], ["C", 0.3358, 0.5029, 0.0136], ["C", 0.5026, 0.8353, 0.014], ["C", 0.5016, 0.3326, 0.0142], ["C", 0.6671, 0.6676, 0.0148], ["C", 0.8344, 0.0021, 0.0138], ["C", 0.6674, 0.1675, 0.0145], ["C", 0.8342, 0.5027, 0.0148], ["C", 0.0017, 0.8349, 0.0148], ["C", 0.003, 0.3366, 0.0143], ["Si", 0.168, 0.6672, 0.0575], ["Si", 0.334, 0.0001, 0.0584], ["Si", 0.1664, 0.167, 0.0581], ["Si", 0.3337, 0.501, 0.0576], ["Si", 0.5002, 0.8335, 0.0576], ["Si", 0.5004, 0.3331, 0.0581], ["Si", 0.6663, 0.6667, 0.0583], ["Si", 0.8332, 0.0003, 0.0581], ["Si", 0.6664, 0.1664, 0.058], ["Si", 0.8333, 0.5004, 0.0583], ["Si", 0.0004, 0.8336, 0.0584], ["Si", 0.0007, 0.3341, 0.058], ["C", 0.1667, 0.5, 0.0726], ["C", 0.3333, 0.8333, 0.0726], ["C", 0.1667, 1.0, 0.0726], ["C", 0.3333, 0.3333, 0.0726], ["C", 0.5, 0.6667, 0.0726], ["C", 0.5, 0.1667, 0.0726], ["C", 0.6667, 0.5, 0.0726], ["C", 0.8333, 0.8333, 0.0726], ["C", 0.6667, 1.0, 0.0726], ["C", 0.8333, 0.3333, 0.0726], ["C", 0.0, 0.6667, 0.0726], ["C", 0.0, 0.1667, 0.0726], ["Si", 0.1667, 0.5, 0.1164], ["Si", 0.3333, 0.8333, 0.1164], ["Si", 0.1667, 1.0, 0.1164], ["Si", 0.3333, 0.3333, 0.1164], ["Si", 0.5, 0.6667, 0.1164], ["Si", 0.5, 0.1667, 0.1164], ["Si", 0.6667, 0.5, 0.1164], ["Si", 0.8333, 0.8333, 0.1164], ["Si", 0.6667, 1.0, 0.1164], ["Si", 0.8333, 0.3333, 0.1164], ["Si", 0.0, 0.6667, 0.1164], ["Si", 0.0, 0.1667, 0.1164], ["C", 0.1667, 0.6667, 0.131], ["C", 0.3333, 0.0, 0.131], ["C", 0.1667, 0.1667, 0.131], ["C", 0.3333, 0.5, 0.131], ["C", 0.5, 0.8333, 0.131], ["C", 0.5, 0.3333, 0.131], ["C", 0.6667, 0.6667, 0.131], ["C", 0.8333, 0.0, 0.131], ["C", 0.6667, 0.1667, 0.131], ["C", 0.8333, 0.5, 0.131], ["C", 0.0, 0.8333, 0.131], ["C", 0.0, 0.3333, 0.131], ["Si", 0.1667, 0.6667, 0.1746], ["Si", 0.3333, 0.0, 0.1746], ["Si", 0.1667, 0.1667, 0.1746], ["Si", 0.3333, 0.5, 0.1746], ["Si", 0.5, 0.8333, 0.1746], ["Si", 0.5, 0.3333, 0.1746], ["Si", 0.6667, 0.6667, 0.1746], ["Si", 0.8333, 0.0, 0.1746], ["Si", 0.6667, 0.1667, 0.1746], ["Si", 0.8333, 0.5, 0.1746], ["Si", 0.0, 0.8333, 0.1746], ["Si", 0.0, 0.3333, 0.1746], ["C", 1.0, 0.5, 0.189], ["C", 0.1667, 0.8333, 0.189], ["C", 0.0, 0.0, 0.189], ["C", 0.1667, 0.3333, 0.189], ["C", 0.3333, 0.6667, 0.189], ["C", 0.3333, 0.1667, 0.189], ["C", 0.5, 0.5, 0.189], ["C", 0.6667, 0.8333, 0.189], ["C", 0.5, 1.0, 0.189], ["C", 0.6667, 0.3333, 0.189], ["C", 0.8333, 0.6667, 0.189], ["C", 0.8333, 0.1667, 0.189], ["Si", 1.0, 0.5, 0.2328], ["Si", 0.1667, 0.8333, 0.2328], ["Si", 0.0, 0.0, 0.2328], ["Si", 0.1667, 0.3333, 0.2328], ["Si", 0.3333, 0.6667, 0.2328], ["Si", 0.3333, 0.1667, 0.2328], ["Si", 0.5, 0.5, 0.2328], ["Si", 0.6667, 0.8333, 0.2328], ["Si", 0.5, 1.0, 0.2328], ["Si", 0.6667, 0.3333, 0.2328], ["Si", 0.8333, 0.6667, 0.2328], ["Si", 0.8333, 0.1667, 0.2328], ["C", 0.1667, 0.6667, 0.2474], ["C", 0.3333, 0.0, 0.2474], ["C", 0.1667, 0.1667, 0.2474], ["C", 0.3333, 0.5, 0.2474], ["C", 0.5, 0.8333, 0.2474], ["C", 0.5, 0.3333, 0.2474], ["C", 0.6667, 0.6667, 0.2474], ["C", 0.8333, 0.0, 0.2474], ["C", 0.6667, 0.1667, 0.2474], ["C", 0.8333, 0.5, 0.2474], ["C", 0.0, 0.8333, 0.2474], ["C", 0.0, 0.3333, 0.2474], ["H", 0.1667, 0.6667, 0.2721], ["H", 0.3333, 0.0, 0.2721], ["H", 0.1667, 0.1667, 0.2721], ["H", 0.3333, 0.5, 0.2721], ["H", 0.5, 0.8333, 0.2721], ["H", 0.5, 0.3333, 0.2721], ["H", 0.6667, 0.6667, 0.2721], ["H", 0.8333, 0.0, 0.2721], ["H", 0.6667, 0.1667, 0.2721], ["H", 0.8333, 0.5, 0.2721], ["H", 0.0, 0.8333, 0.2721], ["H", 0.0, 0.3333, 0.2721], ["O", 0.7949, 0.1777, 0.7841], ["Mg", 0.4938, 0.6365, 0.9366], ["O", 0.366, 0.494, 0.9055], ["O", 0.2538, 0.4675, 0.8187], ["Ta", 0.6787, 0.3577, 0.8778], ["Ta", 0.9181, 0.0046, 0.863], ["O", 0.072, 0.9222, 0.7957], ["O", 0.3258, 0.1593, 0.9628], ["Ta", 0.6534, 0.9876, 0.7015], ["O", 0.4765, 0.5186, 0.7734], ["O", 0.5041, 0.3114, 0.8972], ["O", 0.6557, 0.173, 0.7177], ["Ta", 0.4897, 0.5168, 0.7203], ["O", 0.1561, 0.3324, 0.671], ["Mg", 0.6659, 0.0633, 0.8747], ["O", 0.7135, 0.5105, 0.8514], ["O", 0.0145, 0.6348, 0.787], ["Mg", 0.3633, 0.4353, 0.8561], ["Mg", 0.366, 0.8481, 0.9318], ["O", 0.8988, 0.1693, 0.8531], ["O", 0.3178, 0.5105, 0.7248], ["O", 0.629, 0.3289, 0.7943], ["O", 0.8722, 0.8152, 0.8488], ["Mg", 0.6067, 0.492, 0.8068], ["O", 0.6608, 0.6919, 0.7258], ["O", 0.8195, 0.0239, 0.7244], ["Ta", 0.6864, 0.9823, 0.8019], ["O", 0.0004, 0.8385, 0.9141], ["O", 0.3265, 0.6777, 0.6706], ["O", 0.6331, 0.2076, 0.8491], ["O", 0.8599, 0.9836, 0.9037], ["Ta", 0.8364, 0.3468, 0.7015], ["O", 0.3913, 0.2734, 0.8356], ["Mg", 0.5029, 0.3244, 0.9427], ["O", 0.2149, 0.7142, 0.8989], ["O", 0.151, 0.6574, 0.72], ["Ta", 0.4235, 0.6265, 0.7999], ["O", 0.7899, 0.6663, 0.7956], ["O", 0.9494, 0.4271, 0.8314], ["O", 0.4966, 0.5065, 0.6751], ["Ta", 0.823, 0.8179, 0.9343], ["O", 0.161, 0.8245, 0.6718], ["Mg", 0.319, 0.8295, 0.6981], ["O", 0.5874, 0.8013, 0.7835], ["Ta", 0.1818, 0.3471, 0.9166], ["O", 0.5257, 0.5951, 0.8342], ["Ta", 0.0571, 0.3387, 0.8321], ["O", 0.0858, 0.7424, 0.85], ["Mg", 0.1564, 0.9945, 0.7484], ["O", 0.4908, 0.9957, 0.9614], ["O", 0.1767, 0.3425, 0.961], ["O", 0.3533, 0.175, 0.6703], ["Ta", 0.4729, 0.1566, 0.8112], ["O", 0.1596, 0.3469, 0.8695], ["O", 0.9818, 0.4972, 0.9628], ["Mg", 0.0242, 0.1645, 0.696], ["O", 0.8217, 0.1672, 0.6706], ["O", 0.4832, 0.9038, 0.8894], ["Ta", 0.9635, 0.1754, 0.7608], ["O", 0.8418, 0.6748, 0.6724], ["O", 0.374, 0.7406, 0.8347], ["O", 0.5053, 0.4916, 0.9624], ["O", 0.9842, 0.4828, 0.6714], ["O", 0.6787, 0.826, 0.9616], ["Mg", 0.8304, 0.3776, 0.7927], ["Mg", 0.6811, 0.6728, 0.8632], ["O", 0.1871, 0.1721, 0.9129], ["O", 0.1787, 0.858, 0.9627], ["O", 0.9692, 0.8317, 0.7306], ["O", 0.3468, 0.0084, 0.8448], ["O", 0.5286, 0.016, 0.8004], ["O", 0.673, 0.8584, 0.6716], ["O", 0.969, 0.2973, 0.7207], ["Mg", 0.1934, 0.1283, 0.8123], ["O", 0.1116, 0.0747, 0.8554], ["Mg", 0.8342, 0.8296, 0.6969], ["O", 0.4998, 0.0102, 0.6716], ["Mg", 0.187, 0.5072, 0.6933], ["O", 0.8696, 0.4836, 0.7303], ["O", 0.8329, 0.6861, 0.9628], ["Mg", 0.9977, 0.7003, 0.702], ["O", 0.9853, 0.998, 0.6713], ["Ta", 0.1732, 0.9994, 0.9353], ["O", 0.2965, 0.9967, 0.9068], ["O", 0.0664, 0.2061, 0.8013], ["Mg", 0.8037, 0.7899, 0.76], ["Mg", 0.0176, 0.6712, 0.8934], ["O", 0.6698, 0.3276, 0.6722], ["O", 0.7041, 0.9318, 0.8434], ["Ta", 0.4711, 0.1748, 0.7027], ["Ta", 0.9718, 0.754, 0.8165], ["O", 0.7108, 0.2147, 0.9055], ["O", 0.6737, 0.6921, 0.9081], ["O", 0.0356, 0.3926, 0.7739], ["O", 0.3579, 0.6814, 0.9594], ["O", 0.3002, 0.6798, 0.7758], ["O", 0.011, 0.3576, 0.914], ["O", 0.4962, 0.8674, 0.7226], ["O", 0.3289, 0.0145, 0.7221], ["O", 0.9965, 0.9889, 0.9619], ["Ta", 0.3181, 0.8284, 0.8634], ["Ta", 0.8481, 0.3381, 0.9358], ["O", 0.102, 0.1499, 0.7399], ["O", 0.6782, 0.337, 0.9619], ["O", 0.8423, 0.4874, 0.905], ["O", 0.8521, 0.9811, 0.7807], ["Ta", 0.1183, 0.5851, 0.7605], ["Mg", 0.317, 0.1402, 0.8742], ["O", 0.8372, 0.1898, 0.9627], ["O", 0.4883, 0.3326, 0.7249], ["O", 0.3292, 0.1159, 0.7825]]}, "structure_after_r2scan": {"lattice_angstrom": [[9.228, 5.328, 0.0], [-9.228, 5.328, 0.0], [0.0, 0.0, 43.265]], "sites_fractional": [["Si", 0.998, 0.4991, 0.6318], ["Si", 0.1648, 0.8314, 0.6348], ["Si", 0.9994, 0.0006, 0.6347], ["Si", 0.1658, 0.3326, 0.634], ["Si", 0.3318, 0.6681, 0.6339], ["Si", 0.3344, 0.167, 0.6325], ["Si", 0.5003, 0.5017, 0.636], ["Si", 0.6673, 0.8371, 0.633], ["Si", 0.4991, 0.0017, 0.6324], ["Si", 0.6668, 0.3348, 0.6327], ["Si", 0.8356, 0.6689, 0.6346], ["Si", 0.8331, 0.1683, 0.6326], ["C", 0.1647, 0.6658, 0.6187], ["C", 0.3321, 0.9989, 0.6191], ["C", 0.167, 0.1666, 0.6197], ["C", 0.334, 0.5007, 0.6202], ["C", 0.4997, 0.835, 0.6192], ["C", 0.5008, 0.3362, 0.6195], ["C", 0.6667, 0.6683, 0.6205], ["C", 0.8338, 0.0021, 0.6188], ["C", 0.666, 0.1677, 0.6186], ["C", 0.8322, 0.501, 0.6189], ["C", 0.0006, 0.8352, 0.6195], ["C", 0.9996, 0.3333, 0.6185], ["Si", 0.166, 0.6663, 0.5753], ["Si", 0.3326, 0.9992, 0.5753], ["Si", 0.1665, 0.1663, 0.5756], ["Si", 0.3336, 0.5, 0.576], ["Si", 0.4998, 0.8335, 0.5753], ["Si", 0.5002, 0.3343, 0.5755], ["Si", 0.6665, 0.6668, 0.576], ["Si", 0.8336, 0.0003, 0.5753], ["Si", 0.6665, 0.1667, 0.575], ["Si", 0.8331, 0.5005, 0.5752], ["Si", 0.0003, 0.8338, 0.5758], ["Si", 0.0, 0.3332, 0.575], ["C", 0.1667, 0.5, 0.5608], ["C", 0.3333, 0.8333, 0.5608], ["C", 0.1667, 1.0, 0.5608], ["C", 0.3333, 0.3333, 0.5608], ["C", 0.5, 0.6667, 0.5608], ["C", 0.5, 0.1667, 0.5608], ["C", 0.6667, 0.5, 0.5608], ["C", 0.8333, 0.8333, 0.5608], ["C", 0.6667, 1.0, 0.5608], ["C", 0.8333, 0.3333, 0.5608], ["C", 0.0, 0.6667, 0.5608], ["C", 0.0, 0.1667, 0.5608], ["Si", 0.1667, 0.5, 0.517], ["Si", 0.3333, 0.8333, 0.517], ["Si", 0.1667, 1.0, 0.517], ["Si", 0.3333, 0.3333, 0.517], ["Si", 0.5, 0.6667, 0.517], ["Si", 0.5, 0.1667, 0.517], ["Si", 0.6667, 0.5, 0.517], ["Si", 0.8333, 0.8333, 0.517], ["Si", 0.6667, 1.0, 0.517], ["Si", 0.8333, 0.3333, 0.517], ["Si", 0.0, 0.6667, 0.517], ["Si", 0.0, 0.1667, 0.517], ["C", 0.1667, 0.6667, 0.5024], ["C", 0.3333, 0.0, 0.5024], ["C", 0.1667, 0.1667, 0.5024], ["C", 0.3333, 0.5, 0.5024], ["C", 0.5, 0.8333, 0.5024], ["C", 0.5, 0.3333, 0.5024], ["C", 0.6667, 0.6667, 0.5024], ["C", 0.8333, 0.0, 0.5024], ["C", 0.6667, 0.1667, 0.5024], ["C", 0.8333, 0.5, 0.5024], ["C", 0.0, 0.8333, 0.5024], ["C", 0.0, 0.3333, 0.5024], ["Si", 0.1667, 0.6667, 0.4588], ["Si", 0.3333, 0.0, 0.4588], ["Si", 0.1667, 0.1667, 0.4588], ["Si", 0.3333, 0.5, 0.4588], ["Si", 0.5, 0.8333, 0.4588], ["Si", 0.5, 0.3333, 0.4588], ["Si", 0.6667, 0.6667, 0.4588], ["Si", 0.8333, 0.0, 0.4588], ["Si", 0.6667, 0.1667, 0.4588], ["Si", 0.8333, 0.5, 0.4588], ["Si", 0.0, 0.8333, 0.4588], ["Si", 0.0, 0.3333, 0.4588], ["C", 1.0, 0.5, 0.4444], ["C", 0.1667, 0.8333, 0.4444], ["C", 0.0, 0.0, 0.4444], ["C", 0.1667, 0.3333, 0.4444], ["C", 0.3333, 0.6667, 0.4444], ["C", 0.3333, 0.1667, 0.4444], ["C", 0.5, 0.5, 0.4444], ["C", 0.6667, 0.8333, 0.4444], ["C", 0.5, 1.0, 0.4444], ["C", 0.6667, 0.3333, 0.4444], ["C", 0.8333, 0.6667, 0.4444], ["C", 0.8333, 0.1667, 0.4444], ["Si", 1.0, 0.5, 0.4006], ["Si", 0.1667, 0.8333, 0.4006], ["Si", 0.0, 0.0, 0.4006], ["Si", 0.1667, 0.3333, 0.4006], ["Si", 0.3333, 0.6667, 0.4006], ["Si", 0.3333, 0.1667, 0.4006], ["Si", 0.5, 0.5, 0.4006], ["Si", 0.6667, 0.8333, 0.4006], ["Si", 0.5, 1.0, 0.4006], ["Si", 0.6667, 0.3333, 0.4006], ["Si", 0.8333, 0.6667, 0.4006], ["Si", 0.8333, 0.1667, 0.4006], ["C", 0.1667, 0.6667, 0.386], ["C", 0.3333, 0.0, 0.386], ["C", 0.1667, 0.1667, 0.386], ["C", 0.3333, 0.5, 0.386], ["C", 0.5, 0.8333, 0.386], ["C", 0.5, 0.3333, 0.386], ["C", 0.6667, 0.6667, 0.386], ["C", 0.8333, 0.0, 0.386], ["C", 0.6667, 0.1667, 0.386], ["C", 0.8333, 0.5, 0.386], ["C", 0.0, 0.8333, 0.386], ["C", 0.0, 0.3333, 0.386], ["H", 0.1667, 0.6667, 0.3613], ["H", 0.3333, 0.0, 0.3613], ["H", 0.1667, 0.1667, 0.3613], ["H", 0.3333, 0.5, 0.3613], ["H", 0.5, 0.8333, 0.3613], ["H", 0.5, 0.3333, 0.3613], ["H", 0.6667, 0.6667, 0.3613], ["H", 0.8333, 0.0, 0.3613], ["H", 0.6667, 0.1667, 0.3613], ["H", 0.8333, 0.5, 0.3613], ["H", 0.0, 0.8333, 0.3613], ["H", 0.0, 0.3333, 0.3613], ["Si", 0.9979, 0.499, 0.9997], ["Si", 0.1683, 0.8334, 0.0014], ["Si", 0.9978, 0.9971, 0.0002], ["Si", 0.1679, 0.3339, 0.9997], ["Si", 0.3384, 0.668, 0.9971], ["Si", 0.3311, 0.1617, 0.0014], ["Si", 0.5003, 0.4961, 0.9999], ["Si", 0.6664, 0.8312, 0.9996], ["Si", 0.499, 0.9973, 0.9979], ["Si", 0.6679, 0.3306, 0.0002], ["Si", 0.8321, 0.6656, 0.0003], ["Si", 0.8319, 0.1664, 0.0007], ["C", 0.1685, 0.6652, 0.0128], ["C", 0.3339, 0.9984, 0.0153], ["C", 0.1646, 0.165, 0.014], ["C", 0.3344, 0.5, 0.0135], ["C", 0.5015, 0.8324, 0.0137], ["C", 0.4997, 0.3295, 0.0142], ["C", 0.6656, 0.6649, 0.0145], ["C", 0.8326, 0.9988, 0.0137], ["C", 0.6653, 0.1643, 0.0145], ["C", 0.8324, 0.4997, 0.0145], ["C", 0.9996, 0.8319, 0.0147], ["C", 0.001, 0.3333, 0.0142], ["Si", 0.1674, 0.6662, 0.0575], ["Si", 0.3339, 0.9998, 0.0583], ["Si", 0.1659, 0.1662, 0.0581], ["Si", 0.3336, 0.5006, 0.0576], ["Si", 0.5002, 0.833, 0.0575], ["Si", 0.5001, 0.3324, 0.0581], ["Si", 0.6661, 0.6663, 0.0581], ["Si", 0.8328, 0.9996, 0.058], ["Si", 0.6658, 0.1658, 0.058], ["Si", 0.833, 0.5, 0.0581], ["Si", 0.9998, 0.8331, 0.0583], ["Si", 0.0004, 0.3336, 0.058], ["C", 0.1667, 0.5, 0.0726], ["C", 0.3333, 0.8333, 0.0726], ["C", 0.1667, 1.0, 0.0726], ["C", 0.3333, 0.3333, 0.0726], ["C", 0.5, 0.6667, 0.0726], ["C", 0.5, 0.1667, 0.0726], ["C", 0.6667, 0.5, 0.0726], ["C", 0.8333, 0.8333, 0.0726], ["C", 0.6667, 1.0, 0.0726], ["C", 0.8333, 0.3333, 0.0726], ["C", 0.0, 0.6667, 0.0726], ["C", 0.0, 0.1667, 0.0726], ["Si", 0.1667, 0.5, 0.1164], ["Si", 0.3333, 0.8333, 0.1164], ["Si", 0.1667, 1.0, 0.1164], ["Si", 0.3333, 0.3333, 0.1164], ["Si", 0.5, 0.6667, 0.1164], ["Si", 0.5, 0.1667, 0.1164], ["Si", 0.6667, 0.5, 0.1164], ["Si", 0.8333, 0.8333, 0.1164], ["Si", 0.6667, 1.0, 0.1164], ["Si", 0.8333, 0.3333, 0.1164], ["Si", 0.0, 0.6667, 0.1164], ["Si", 0.0, 0.1667, 0.1164], ["C", 0.1667, 0.6667, 0.131], ["C", 0.3333, 0.0, 0.131], ["C", 0.1667, 0.1667, 0.131], ["C", 0.3333, 0.5, 0.131], ["C", 0.5, 0.8333, 0.131], ["C", 0.5, 0.3333, 0.131], ["C", 0.6667, 0.6667, 0.131], ["C", 0.8333, 0.0, 0.131], ["C", 0.6667, 0.1667, 0.131], ["C", 0.8333, 0.5, 0.131], ["C", 0.0, 0.8333, 0.131], ["C", 0.0, 0.3333, 0.131], ["Si", 0.1667, 0.6667, 0.1746], ["Si", 0.3333, 0.0, 0.1746], ["Si", 0.1667, 0.1667, 0.1746], ["Si", 0.3333, 0.5, 0.1746], ["Si", 0.5, 0.8333, 0.1746], ["Si", 0.5, 0.3333, 0.1746], ["Si", 0.6667, 0.6667, 0.1746], ["Si", 0.8333, 0.0, 0.1746], ["Si", 0.6667, 0.1667, 0.1746], ["Si", 0.8333, 0.5, 0.1746], ["Si", 0.0, 0.8333, 0.1746], ["Si", 0.0, 0.3333, 0.1746], ["C", 1.0, 0.5, 0.189], ["C", 0.1667, 0.8333, 0.189], ["C", 0.0, 0.0, 0.189], ["C", 0.1667, 0.3333, 0.189], ["C", 0.3333, 0.6667, 0.189], ["C", 0.3333, 0.1667, 0.189], ["C", 0.5, 0.5, 0.189], ["C", 0.6667, 0.8333, 0.189], ["C", 0.5, 1.0, 0.189], ["C", 0.6667, 0.3333, 0.189], ["C", 0.8333, 0.6667, 0.189], ["C", 0.8333, 0.1667, 0.189], ["Si", 1.0, 0.5, 0.2328], ["Si", 0.1667, 0.8333, 0.2328], ["Si", 0.0, 0.0, 0.2328], ["Si", 0.1667, 0.3333, 0.2328], ["Si", 0.3333, 0.6667, 0.2328], ["Si", 0.3333, 0.1667, 0.2328], ["Si", 0.5, 0.5, 0.2328], ["Si", 0.6667, 0.8333, 0.2328], ["Si", 0.5, 1.0, 0.2328], ["Si", 0.6667, 0.3333, 0.2328], ["Si", 0.8333, 0.6667, 0.2328], ["Si", 0.8333, 0.1667, 0.2328], ["C", 0.1667, 0.6667, 0.2474], ["C", 0.3333, 0.0, 0.2474], ["C", 0.1667, 0.1667, 0.2474], ["C", 0.3333, 0.5, 0.2474], ["C", 0.5, 0.8333, 0.2474], ["C", 0.5, 0.3333, 0.2474], ["C", 0.6667, 0.6667, 0.2474], ["C", 0.8333, 0.0, 0.2474], ["C", 0.6667, 0.1667, 0.2474], ["C", 0.8333, 0.5, 0.2474], ["C", 0.0, 0.8333, 0.2474], ["C", 0.0, 0.3333, 0.2474], ["H", 0.1667, 0.6667, 0.2721], ["H", 0.3333, 0.0, 0.2721], ["H", 0.1667, 0.1667, 0.2721], ["H", 0.3333, 0.5, 0.2721], ["H", 0.5, 0.8333, 0.2721], ["H", 0.5, 0.3333, 0.2721], ["H", 0.6667, 0.6667, 0.2721], ["H", 0.8333, 0.0, 0.2721], ["H", 0.6667, 0.1667, 0.2721], ["H", 0.8333, 0.5, 0.2721], ["H", 0.0, 0.8333, 0.2721], ["H", 0.0, 0.3333, 0.2721], ["O", 0.7403, 0.1168, 0.7812], ["Mg", 0.4886, 0.6263, 0.9362], ["O", 0.3618, 0.4752, 0.9064], ["O", 0.229, 0.3663, 0.8147], ["Ta", 0.6734, 0.3377, 0.8768], ["Ta", 0.9123, 0.9858, 0.8573], ["O", 0.0473, 0.8821, 0.7936], ["O", 0.3221, 0.1543, 0.9629], ["Ta", 0.6548, 0.986, 0.7009], ["O", 0.4662, 0.4785, 0.7718], ["O", 0.5007, 0.2961, 0.8962], ["O", 0.6589, 0.1715, 0.717], ["Ta", 0.4987, 0.5063, 0.7192], ["O", 0.1533, 0.3283, 0.6713], ["Mg", 0.6614, 0.0422, 0.874], ["O", 0.7056, 0.4883, 0.8497], ["O", 0.0055, 0.602, 0.786], ["Mg", 0.3559, 0.4028, 0.8585], ["Mg", 0.3625, 0.842, 0.9314], ["O", 0.8825, 0.1557, 0.8583], ["O", 0.3302, 0.5022, 0.7216], ["O", 0.6003, 0.2865, 0.7933], ["O", 0.8597, 0.7913, 0.8462], ["Mg", 0.596, 0.461, 0.8057], ["O", 0.6674, 0.6838, 0.7256], ["O", 0.8265, 0.0372, 0.7238], ["Ta", 0.6356, 0.9241, 0.7989], ["O", 0.9995, 0.8283, 0.9145], ["O", 0.3266, 0.6741, 0.671], ["O", 0.6329, 0.1888, 0.8463], ["O", 0.8523, 0.9568, 0.8987], ["Ta", 0.8336, 0.3469, 0.6997], ["O", 0.3859, 0.2423, 0.8378], ["Mg", 0.4981, 0.3189, 0.9419], ["O", 0.2051, 0.6966, 0.8995], ["O", 0.1474, 0.6428, 0.7224], ["Ta", 0.382, 0.5581, 0.798], ["O", 0.7771, 0.6294, 0.7942], ["O", 0.9321, 0.4071, 0.8367], ["O", 0.5058, 0.5006, 0.6741], ["Ta", 0.8178, 0.8078, 0.9329], ["O", 0.1665, 0.8218, 0.6721], ["Mg", 0.3154, 0.816, 0.7004], ["O", 0.5233, 0.7438, 0.7821], ["Ta", 0.1746, 0.3339, 0.9174], ["O", 0.5039, 0.5564, 0.8333], ["Ta", 0.0342, 0.312, 0.8352], ["O", 0.0739, 0.717, 0.8503], ["Mg", 0.1508, 0.978, 0.7502], ["O", 0.4886, 0.9895, 0.9613], ["O", 0.1743, 0.3357, 0.9614], ["O", 0.3514, 0.1675, 0.6704], ["Ta", 0.4443, 0.1199, 0.8119], ["O", 0.1559, 0.3495, 0.87], ["O", 0.9754, 0.486, 0.9622], ["Mg", 0.028, 0.1682, 0.6992], ["O", 0.8272, 0.173, 0.6714], ["O", 0.4742, 0.8709, 0.8859], ["Ta", 0.9272, 0.1256, 0.7664], ["O", 0.8448, 0.6727, 0.6719], ["O", 0.3213, 0.6641, 0.8341], ["O", 0.5034, 0.4859, 0.9625], ["O", 0.9833, 0.4854, 0.6708], ["O", 0.6786, 0.8223, 0.9607], ["Mg", 0.7776, 0.295, 0.8051], ["Mg", 0.668, 0.6502, 0.8614], ["O", 0.1817, 0.1609, 0.9121], ["O", 0.175, 0.8499, 0.9633], ["O", 0.9742, 0.8251, 0.7288], ["O", 0.3327, 0.9733, 0.8468], ["O", 0.4828, 0.9659, 0.8017], ["O", 0.6743, 0.8567, 0.6716], ["O", 0.9911, 0.3356, 0.7225], ["Mg", 0.1926, 0.1531, 0.8119], ["O", 0.1087, 0.0591, 0.8551], ["Mg", 0.8384, 0.826, 0.6963], ["O", 0.5036, 0.0088, 0.6717], ["Mg", 0.1883, 0.5031, 0.6941], ["O", 0.8618, 0.4842, 0.7286], ["O", 0.83, 0.6793, 0.9623], ["Mg", 0.0029, 0.6945, 0.7007], ["O", 0.9873, 0.0022, 0.6723], ["Ta", 0.1693, 0.9901, 0.9362], ["O", 0.2989, 0.9864, 0.9095], ["O", 0.9906, 0.1231, 0.8104], ["Mg", 0.815, 0.7561, 0.7589], ["Mg", 0.0077, 0.6574, 0.8943], ["O", 0.6724, 0.3279, 0.6714], ["O", 0.6917, 0.9124, 0.8397], ["Ta", 0.4682, 0.1605, 0.7022], ["Ta", 0.9586, 0.7171, 0.8154], ["O", 0.7028, 0.1974, 0.9048], ["O", 0.6689, 0.6748, 0.9076], ["O", 0.9814, 0.328, 0.7828], ["O", 0.356, 0.6758, 0.9592], ["O", 0.2356, 0.5651, 0.7736], ["O", 0.0008, 0.3395, 0.9147], ["O", 0.503, 0.8676, 0.7235], ["O", 0.3283, 0.0053, 0.7231], ["O", 0.9933, 0.9837, 0.9614], ["Ta", 0.3004, 0.7858, 0.862], ["Ta", 0.8388, 0.3244, 0.936], ["O", 0.0874, 0.137, 0.7461], ["O", 0.6723, 0.3289, 0.9617], ["O", 0.8311, 0.471, 0.9045], ["O", 0.8047, 0.9232, 0.7774], ["Ta", 0.0581, 0.5129, 0.7565], ["Mg", 0.3041, 0.1074, 0.8745], ["O", 0.8299, 0.1786, 0.9629], ["O", 0.4943, 0.3211, 0.724], ["O", 0.3015, 0.0933, 0.7842]]}, "definitions": "The barrier for holes is the channel's valence edge less the insulator's, and that for electrons is the insulator's conduction edge less the channel's. By our own rule, the glass's valence edge passes over one filled level for every 20 anions, which in oxides usually puts it 0.2 to 0.7 eV under the highest, and with nitrogen can put it further. Its conduction edge passes over up to as many empty levels that are spread over fewer than ten atoms.", "run_times": ["r²SCAN and HSE06 on the channel's crystal (8 atoms): 8 s on 16 vCPUs (Intel Xeon).", "melt, quench and vibrations of the glass with PET-MAD, 6 runs (110 atoms): 1,496 to 3,610 s each on 4 vCPUs (AMD EPYC).", "r²SCAN relaxation of the glass in the DFT code, 6 runs (110 atoms): 138 to 618 s each on 16 vCPUs (AMD EPYC, Intel Xeon).", "levels of the glass in the DFT code, once with HSE06 and twice with dielectric-dependent PBE0, 6 runs (110 atoms): 251 to 332 s each on 16 vCPUs (AMD EPYC).", "melt and quench of the insulator on the channel with PET-MAD, 10 runs (279 atoms): 734 to 1,786 s each on 16 vCPUs (AMD EPYC, Intel Xeon).", "r²SCAN relaxation of the stack in the DFT code, 10 runs (375 atoms): 192 to 468 s each on 16 vCPUs (AMD EPYC, Intel Xeon)."]}